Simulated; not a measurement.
{"material": "amorphous Y₂O₃ on GaSb", "family": "amorphous insulators on silicon, germanium and other cubic channels", "design": {"channel": "GaSb", "host": "Y", "guest": "Y", "share": 0.4, "nitrogen": 0}, "what": "one periodic stack of partly crystallised Y₂O₃ and GaSb(001), with two interfaces", "formula": "Ga48Y60O102Sb40", "method": "A stack is periodic, with two abrupt interfaces on GaSb(001), and has no native oxide, interlayer, hydrogen or fixed charge. Both of the channel's faces end in Ga. The insulator has just enough extra anions to take the electrons of the faces' cut bonds. The insulator was melted and quenched between the faces by the learned potential PET-MAD, with every mass set to 25 u, under restraints that keep the channel whole, its back bonds free of anions, the anions apart and the film unpolarised. Then r²SCAN relaxed it for up to about eight steps at one k-point, with the channel's inner planes held, and lined up the two sides by the potentials at their atoms. The insulator's edges are medians over 6 cells of the glass alone, which PET-MAD quenched and r²SCAN relaxed. They are from PBE0 with 1/ε∞ of exact exchange, in one snapshot of PET-MAD's zero-point and 300 K vibrations. The channel's edges are HSE06's at r²SCAN's lattice, with the valence edge raised as spin–orbit coupling raises r²SCAN's. The code is our DFT code, but for the channel's lattice and spin–orbit shift and the glass's ε∞, which are VASP's.", "check_against_measurements": {"summary": "This method failed its check, against internal photoemission from one group on 12 channels and photoemission from seven groups on silicon. Between channels, a change in the insulator's conduction edge over the channel's valence edge was 0.68 eV off (root mean square), where 0.5 was allowed and predicting no change gives 0.70. A change of insulator was 0.69 eV off for electrons, against 0.64, and 0.87 for holes, against 0.92. Without silica, both were about twice as far off as predicting no change. Against internal photoemission, the conduction edges of insulators other than silica lay 0.5 eV too low on silicon, on average, and 0.5 eV too high on germanium. Barriers for holes were 0.7 eV too high on average, and Al₂O₃'s and HfO₂'s on silicon 0.9 to 2.3 eV too high. Nine of the alloy channels weren't compared, SiGe among them. The channel's gap, which the barrier for electrons subtracts, is unchecked, as are the density, the permittivity and the bonds.", "properties": {}}, "caveats": ["The potential feels no long-range field, and it sets where the ions near the interface end up, and so the interface's dipole. Melting eight pairs again in r²SCAN moved their mean barriers by up to 0.7 eV, and the standard errors leave that out.", "A stack has a gap if r²SCAN gives it over 0.3 eV at its one k-point. The others are averaged in, and the mean is unsound if they are the majority.", "By our own rule, a cell is partly crystallised if its cations' strongest Bragg peak is over half a perfect crystal's. Glassy ones have 0.15 to 0.4 of it, and some lie between.", "The hybrid's gaps of these glasses can miss those of real films by about 2 eV either way. Silica's is 9.9 eV against a measured 8.9 (Afanas'ev and Stesmans, 2000)."], "this_stack": {"electron_barrier_ev": 1.989, "hole_barrier_ev": 2.958, "r2scan_gap_at_one_k_point_ev": 0.961}, "mean_of_all_stacks": {"electron_barrier_ev": 1.888, "hole_barrier_ev": 3.059, "percent_with_a_gap": 90.0}, "partly_crystallised": true, "strongest_bragg_peak_of_the_cations": 0.507, "mean_atom_of_the_channel_faces": {"bonds_to_insulator_anions": 2.125, "bonds_to_insulator_cations": 0.0, "bonds_along_the_face": 0.0, "share_with_under_four_bonds": 0.0}, "largest_force_left_ev_angstrom": 0.303, "quench_ps": 13.8, "structure_from_learned_potential": {"lattice_angstrom": [[12.272, 0.0, 0.0], [0.0, 12.272, 0.0], [0.0, 0.0, 33.025]], "sites_fractional": [["Ga", 0.0394, 0.0503, 0.4553], ["Ga", 0.2393, 0.2492, 0.4641], ["Ga", 0.0339, 0.4867, 0.4647], ["Ga", 0.2019, 0.7085, 0.4733], ["Ga", 0.5473, 0.0455, 0.4845], ["Ga", 0.7435, 0.2482, 0.4601], ["Ga", 0.5245, 0.5267, 0.4737], ["Ga", 0.7328, 0.7281, 0.467], ["Sb", 0.1405, 0.3765, 0.4122], ["Sb", 0.3843, 0.1183, 0.4239], ["Sb", 0.1272, 0.872, 0.4211], ["Sb", 0.3716, 0.6294, 0.4271], ["Sb", 0.6172, 0.3829, 0.4189], ["Sb", 0.8828, 0.1417, 0.4133], ["Sb", 0.6234, 0.8834, 0.4232], ["Sb", 0.8808, 0.6157, 0.4242], ["Ga", 0.0078, 0.2589, 0.3679], ["Ga", 0.2563, 0.0013, 0.3738], ["Ga", 0.9964, 0.7501, 0.3739], ["Ga", 0.2625, 0.5105, 0.3714], ["Ga", 0.496, 0.2481, 0.3732], ["Ga", 0.7507, 0.0017, 0.3728], ["Ga", 0.4991, 0.754, 0.3753], ["Ga", 0.7522, 0.5024, 0.3731], ["Sb", 0.125, 0.125, 0.3251], ["Sb", 0.375, 0.375, 0.3251], ["Sb", 0.125, 0.625, 0.3251], ["Sb", 0.375, 0.875, 0.3251], ["Sb", 0.625, 0.125, 0.3251], ["Sb", 0.875, 0.375, 0.3251], ["Sb", 0.625, 0.625, 0.3251], ["Sb", 0.875, 0.875, 0.3251], ["Ga", 0.0, 0.0, 0.2787], ["Ga", 0.25, 0.25, 0.2787], ["Ga", 0.0, 0.5, 0.2787], ["Ga", 0.25, 0.75, 0.2787], ["Ga", 0.5, 0.0, 0.2787], ["Ga", 0.75, 0.25, 0.2787], ["Ga", 0.5, 0.5, 0.2787], ["Ga", 0.75, 0.75, 0.2787], ["Sb", 0.125, 0.375, 0.2322], ["Sb", 0.375, 0.125, 0.2322], ["Sb", 0.125, 0.875, 0.2322], ["Sb", 0.375, 0.625, 0.2322], ["Sb", 0.625, 0.375, 0.2322], ["Sb", 0.875, 0.125, 0.2322], ["Sb", 0.625, 0.875, 0.2322], ["Sb", 0.875, 0.625, 0.2322], ["Ga", 0.0, 0.25, 0.1858], ["Ga", 0.25, 0.0, 0.1858], ["Ga", 0.0, 0.75, 0.1858], ["Ga", 0.25, 0.5, 0.1858], ["Ga", 0.5, 0.25, 0.1858], ["Ga", 0.75, 0.0, 0.1858], ["Ga", 0.5, 0.75, 0.1858], ["Ga", 0.75, 0.5, 0.1858], ["Sb", 0.125, 0.125, 0.1393], ["Sb", 0.375, 0.375, 0.1393], ["Sb", 0.125, 0.625, 0.1393], ["Sb", 0.375, 0.875, 0.1393], ["Sb", 0.625, 0.125, 0.1393], ["Sb", 0.875, 0.375, 0.1393], ["Sb", 0.625, 0.625, 0.1393], ["Sb", 0.875, 0.875, 0.1393], ["Ga", 0.0054, 0.9976, 0.0924], ["Ga", 0.2469, 0.2521, 0.0896], ["Ga", 0.9962, 0.5092, 0.0923], ["Ga", 0.2531, 0.743, 0.0925], ["Ga", 0.4965, 0.0049, 0.0904], ["Ga", 0.748, 0.249, 0.0936], ["Ga", 0.4974, 0.5042, 0.0934], ["Ga", 0.751, 0.7443, 0.0919], ["Sb", 0.1257, 0.3939, 0.0456], ["Sb", 0.3719, 0.1261, 0.0364], ["Sb", 0.1269, 0.8681, 0.0443], ["Sb", 0.395, 0.6421, 0.0465], ["Sb", 0.6208, 0.3732, 0.0478], ["Sb", 0.8845, 0.1335, 0.0485], ["Sb", 0.6294, 0.8771, 0.0464], ["Sb", 0.8708, 0.6248, 0.0404], ["Ga", 0.9811, 0.2854, 0.002], ["Ga", 0.2668, 0.9651, 0.993], ["Ga", 0.971, 0.7813, 0.9948], ["Ga", 0.2833, 0.5019, 0.0037], ["Ga", 0.4783, 0.2897, 0.9935], ["Ga", 0.7735, 0.9941, 0.005], ["Ga", 0.5191, 0.7972, 0.9846], ["Ga", 0.7686, 0.4615, 0.9985], ["Y", 0.7642, 0.262, 0.5987], ["O", 0.4376, 0.318, 0.7121], ["Y", 0.2939, 0.5584, 0.6374], ["O", 0.9218, 0.6061, 0.5485], ["O", 0.6349, 0.3893, 0.6704], ["O", 0.7893, 0.5666, 0.8261], ["Y", 0.0158, 0.569, 0.6998], ["O", 0.4574, 0.9279, 0.88], ["Y", 0.5472, 0.8038, 0.5214], ["O", 0.1712, 0.992, 0.564], ["O", 0.9697, 0.5327, 0.6366], ["Y", 0.3516, 0.9715, 0.6851], ["Y", 0.2152, 0.3828, 0.8348], ["O", 0.0424, 0.7702, 0.5857], ["O", 0.3718, 0.395, 0.9775], ["O", 0.7977, 0.7525, 0.7635], ["O", 0.236, 0.5796, 0.9583], ["Y", 0.9959, 0.7881, 0.7736], ["O", 0.6524, 0.1535, 0.7263], ["Y", 0.2464, 0.3443, 0.7111], ["Y", 0.069, 0.8174, 0.6491], ["Y", 0.1654, 0.0951, 0.6234], ["Y", 0.7528, 0.5377, 0.8925], ["Y", 0.7724, 0.8988, 0.918], ["Y", 0.8421, 0.7417, 0.5795], ["Y", 0.7705, 0.0409, 0.767], ["Y", 0.5097, 0.0227, 0.9337], ["Y", 0.9914, 0.3121, 0.7664], ["Y", 0.8048, 0.793, 0.697], ["O", 0.3971, 0.9277, 0.5379], ["O", 0.0224, 0.7156, 0.9478], ["O", 0.8398, 0.1259, 0.5655], ["Y", 0.5611, 0.772, 0.6343], ["O", 0.8806, 0.8213, 0.6388], ["O", 0.3178, 0.5151, 0.7054], ["Y", 0.2276, 0.2502, 0.9278], ["O", 0.8121, 0.3775, 0.7595], ["O", 0.7453, 0.7984, 0.5168], ["O", 0.2193, 0.8238, 0.8843], ["Y", 0.7895, 0.5104, 0.6416], ["O", 0.2072, 0.2721, 0.652], ["O", 0.1373, 0.1417, 0.4838], ["O", 0.1851, 0.7758, 0.5222], ["Y", 0.7775, 0.5645, 0.7585], ["O", 0.5108, 0.7083, 0.571], ["Y", 0.8414, 0.4558, 0.5337], ["O", 0.9466, 0.7513, 0.8371], ["Y", 0.9874, 0.2168, 0.5334], ["O", 0.589, 0.5747, 0.7521], ["Y", 0.4757, 0.2498, 0.8681], ["O", 0.3327, 0.1408, 0.5895], ["O", 0.4229, 0.1367, 0.8201], ["O", 0.9179, 0.3427, 0.574], ["O", 0.883, 0.9114, 0.5646], ["O", 0.8915, 0.1709, 0.9142], ["O", 0.3915, 0.8213, 0.7152], ["O", 0.6078, 0.9701, 0.5315], ["O", 0.1723, 0.0137, 0.8237], ["O", 0.9939, 0.8335, 0.7105], ["O", 0.7032, 0.6566, 0.6143], ["O", 0.1205, 0.3778, 0.9023], ["O", 0.2162, 0.9218, 0.6419], ["Y", 0.4979, 0.5499, 0.8161], ["Y", 0.7603, 0.7697, 0.8281], ["Y", 0.3083, 0.7298, 0.9341], ["O", 0.7434, 0.1442, 0.649], ["O", 0.4699, 0.1381, 0.5184], ["Y", 0.0495, 0.8944, 0.5375], ["Y", 0.7254, 0.22, 0.9283], ["O", 0.9579, 0.9487, 0.8926], ["Y", 0.2589, 0.0976, 0.7748], ["O", 0.5695, 0.5362, 0.881], ["O", 0.3279, 0.3285, 0.8803], ["O", 0.6871, 0.5091, 0.9553], ["Y", 0.0322, 0.3653, 0.628], ["O", 0.1985, 0.2735, 0.774], ["O", 0.7412, 0.7252, 0.8953], ["O", 0.5108, 0.4592, 0.5238], ["O", 0.9673, 0.5968, 0.7648], ["O", 0.4832, 0.676, 0.9531], ["Y", 0.5511, 0.5372, 0.5865], ["O", 0.3985, 0.687, 0.7831], ["Y", 0.7314, 0.3088, 0.816], ["Y", 0.2943, 0.8457, 0.5838], ["O", 0.6012, 0.8622, 0.9414], ["Y", 0.9746, 0.5673, 0.8311], ["O", 0.4857, 0.0935, 0.6556], ["O", 0.1236, 0.5846, 0.4915], ["O", 0.9404, 0.9714, 0.7835], ["O", 0.9748, 0.38, 0.4969], ["O", 0.1568, 0.6687, 0.6791], ["O", 0.4118, 0.4072, 0.6127], ["O", 0.7638, 0.3438, 0.8795], ["Y", 0.2958, 0.0849, 0.5275], ["Y", 0.5148, 0.4959, 0.9403], ["O", 0.6245, 0.8207, 0.6949], ["O", 0.5875, 0.723, 0.8235], ["O", 0.4319, 0.894, 0.6241], ["O", 0.8601, 0.341, 0.6513], ["O", 0.8601, 0.3519, 0.9772], ["Y", 0.9991, 0.0229, 0.7147], ["O", 0.708, 0.052, 0.9587], ["Y", 0.5649, 0.2866, 0.5269], ["Y", 0.7759, 0.2635, 0.7004], ["Y", 0.5083, 0.0353, 0.5878], ["O", 0.3653, 0.1253, 0.9164], ["O", 0.6227, 0.9343, 0.7763], ["Y", 0.5105, 0.2034, 0.7617], ["O", 0.96, 0.0284, 0.5023], ["O", 0.0372, 0.4025, 0.8222], ["O", 0.7206, 0.9285, 0.8571], ["Y", 0.0798, 0.5381, 0.9269], ["O", 0.8052, 0.9759, 0.7045], ["O", 0.9107, 0.1745, 0.7334], ["Y", 0.5486, 0.7493, 0.8885], ["O", 0.658, 0.9416, 0.619], ["O", 0.0825, 0.2163, 0.97], ["Y", 0.5057, 0.4919, 0.7018], ["O", 0.707, 0.4417, 0.5829], ["O", 0.069, 0.4003, 0.7095], ["O", 0.3849, 0.8791, 0.971], ["O", 0.1787, 0.0478, 0.7185], ["O", 0.2568, 0.6777, 0.5951], ["Y", 0.7848, 0.9965, 0.5208], ["O", 0.5529, 0.3043, 0.9439], ["O", 0.12, 0.6204, 0.871], ["O", 0.6663, 0.1496, 0.8062], ["O", 0.6078, 0.65, 0.485], ["O", 0.7393, 0.3151, 0.5107], ["O", 0.4048, 0.075, 0.7386], ["O", 0.1195, 0.1382, 0.8898], ["O", 0.3156, 0.5131, 0.8191], ["O", 0.9285, 0.5001, 0.894], ["Y", 0.9567, 0.3139, 0.8804], ["O", 0.1652, 0.7342, 0.7796], ["Y", 0.0462, 0.7937, 0.8892], ["O", 0.1045, 0.2253, 0.5812], ["Y", 0.1067, 0.6177, 0.5612], ["Y", 0.5716, 0.0107, 0.8346], ["O", 0.2846, 0.2773, 0.5163], ["O", 0.1715, 0.4649, 0.5971], ["O", 0.0085, 0.0284, 0.6475], ["Y", 0.0189, 0.0674, 0.9412], ["O", 0.1848, 0.9838, 0.9471], ["O", 0.5831, 0.2246, 0.5874], ["Y", 0.6345, 0.016, 0.6812], ["Y", 0.5426, 0.7799, 0.7559], ["Y", 0.2665, 0.0013, 0.8819], ["O", 0.6761, 0.1248, 0.4813], ["O", 0.3879, 0.6751, 0.8807], ["Y", 0.0017, 0.0576, 0.8394], ["Y", 0.2669, 0.6853, 0.8325], ["O", 0.8271, 0.6033, 0.6967], ["O", 0.9197, 0.2145, 0.8227], ["O", 0.8831, 0.9041, 0.9773], ["Y", 0.2802, 0.6919, 0.7318], ["O", 0.4799, 0.6034, 0.6489], ["Y", 0.5007, 0.2695, 0.6469], ["Y", 0.8432, 0.0002, 0.6218], ["O", 0.5516, 0.3542, 0.813], ["O", 0.598, 0.1267, 0.8908], ["Y", 0.2707, 0.3175, 0.5815]]}, "structure_after_r2scan": {"lattice_angstrom": [[12.272, 0.0, 0.0], [0.0, 12.272, 0.0], [0.0, 0.0, 33.025]], "sites_fractional": [["Ga", 0.0366, 0.0418, 0.4546], ["Ga", 0.2388, 0.2384, 0.4644], ["Ga", 0.019, 0.4788, 0.4652], ["Ga", 0.1924, 0.6903, 0.4766], ["Ga", 0.5497, 0.0348, 0.4833], ["Ga", 0.7255, 0.232, 0.4619], ["Ga", 0.5219, 0.5211, 0.4716], ["Ga", 0.727, 0.723, 0.4645], ["Sb", 0.1392, 0.3735, 0.4147], ["Sb", 0.3829, 0.1134, 0.4229], ["Sb", 0.1266, 0.8632, 0.422], ["Sb", 0.3636, 0.6226, 0.4281], ["Sb", 0.6165, 0.3777, 0.4185], ["Sb", 0.8819, 0.1418, 0.4144], ["Sb", 0.6207, 0.8758, 0.4211], ["Sb", 0.8771, 0.6119, 0.4234], ["Ga", 0.0072, 0.2581, 0.3687], ["Ga", 0.2533, 0.9972, 0.374], ["Ga", 0.9949, 0.7479, 0.3738], ["Ga", 0.2588, 0.5063, 0.3716], ["Ga", 0.493, 0.2456, 0.3729], ["Ga", 0.7509, 0.0002, 0.3736], ["Ga", 0.4943, 0.7493, 0.3753], ["Ga", 0.7497, 0.4984, 0.3726], ["Sb", 0.125, 0.125, 0.3251], ["Sb", 0.375, 0.375, 0.3251], ["Sb", 0.125, 0.625, 0.3251], ["Sb", 0.375, 0.875, 0.3251], ["Sb", 0.625, 0.125, 0.3251], ["Sb", 0.875, 0.375, 0.3251], ["Sb", 0.625, 0.625, 0.3251], ["Sb", 0.875, 0.875, 0.3251], ["Ga", 0.0, 0.0, 0.2787], ["Ga", 0.25, 0.25, 0.2787], ["Ga", 0.0, 0.5, 0.2787], ["Ga", 0.25, 0.75, 0.2787], ["Ga", 0.5, 0.0, 0.2787], ["Ga", 0.75, 0.25, 0.2787], ["Ga", 0.5, 0.5, 0.2787], ["Ga", 0.75, 0.75, 0.2787], ["Sb", 0.125, 0.375, 0.2322], ["Sb", 0.375, 0.125, 0.2322], ["Sb", 0.125, 0.875, 0.2322], ["Sb", 0.375, 0.625, 0.2322], ["Sb", 0.625, 0.375, 0.2322], ["Sb", 0.875, 0.125, 0.2322], ["Sb", 0.625, 0.875, 0.2322], ["Sb", 0.875, 0.625, 0.2322], ["Ga", 0.0, 0.25, 0.1858], ["Ga", 0.25, 0.0, 0.1858], ["Ga", 0.0, 0.75, 0.1858], ["Ga", 0.25, 0.5, 0.1858], ["Ga", 0.5, 0.25, 0.1858], ["Ga", 0.75, 0.0, 0.1858], ["Ga", 0.5, 0.75, 0.1858], ["Ga", 0.75, 0.5, 0.1858], ["Sb", 0.125, 0.125, 0.1393], ["Sb", 0.375, 0.375, 0.1393], ["Sb", 0.125, 0.625, 0.1393], ["Sb", 0.375, 0.875, 0.1393], ["Sb", 0.625, 0.125, 0.1393], ["Sb", 0.875, 0.375, 0.1393], ["Sb", 0.625, 0.625, 0.1393], ["Sb", 0.875, 0.875, 0.1393], ["Ga", 0.0037, 0.0, 0.0907], ["Ga", 0.2524, 0.2458, 0.0908], ["Ga", 0.9996, 0.5063, 0.0921], ["Ga", 0.2511, 0.7457, 0.0921], ["Ga", 0.4985, 0.0024, 0.09], ["Ga", 0.7487, 0.2476, 0.0937], ["Ga", 0.503, 0.5017, 0.0919], ["Ga", 0.7492, 0.7461, 0.0926], ["Sb", 0.1334, 0.3846, 0.0483], ["Sb", 0.3708, 0.1181, 0.036], ["Sb", 0.1243, 0.8669, 0.042], ["Sb", 0.3903, 0.6389, 0.0461], ["Sb", 0.6311, 0.3713, 0.0453], ["Sb", 0.8796, 0.1343, 0.0458], ["Sb", 0.6257, 0.8711, 0.0454], ["Sb", 0.8701, 0.6252, 0.0426], ["Ga", 0.9947, 0.2811, 0.0019], ["Ga", 0.2638, 0.959, 0.9891], ["Ga", 0.9682, 0.7728, 0.9948], ["Ga", 0.2816, 0.491, 0.0041], ["Ga", 0.4788, 0.2793, 0.996], ["Ga", 0.7685, 0.9874, 0.0038], ["Ga", 0.5076, 0.7756, 0.986], ["Ga", 0.7882, 0.4619, 0.9967], ["Y", 0.7563, 0.242, 0.5985], ["O", 0.4267, 0.2915, 0.7122], ["Y", 0.2733, 0.5508, 0.6408], ["O", 0.8787, 0.5677, 0.5646], ["O", 0.6193, 0.3525, 0.6726], ["O", 0.7828, 0.5415, 0.8224], ["Y", 0.0118, 0.5389, 0.7005], ["O", 0.4546, 0.9007, 0.8781], ["Y", 0.5386, 0.7926, 0.521], ["O", 0.1682, 0.9722, 0.5626], ["O", 0.9931, 0.5147, 0.6336], ["Y", 0.344, 0.9452, 0.6852], ["Y", 0.2027, 0.3607, 0.8353], ["O", 0.0152, 0.7434, 0.5783], ["O", 0.384, 0.3949, 0.9806], ["O", 0.7957, 0.7244, 0.7607], ["O", 0.2207, 0.5593, 0.9591], ["Y", 0.99, 0.7627, 0.771], ["O", 0.6504, 0.1291, 0.7253], ["Y", 0.2414, 0.3168, 0.7114], ["Y", 0.0714, 0.7749, 0.6445], ["Y", 0.1619, 0.0725, 0.6213], ["Y", 0.7469, 0.512, 0.8886], ["Y", 0.7667, 0.8649, 0.9196], ["Y", 0.8236, 0.737, 0.5776], ["Y", 0.7739, 0.0229, 0.7649], ["Y", 0.5088, 0.9964, 0.9329], ["Y", 0.9844, 0.2827, 0.7656], ["Y", 0.802, 0.7692, 0.6945], ["O", 0.3965, 0.9143, 0.538], ["O", 0.0062, 0.7001, 0.9476], ["O", 0.8379, 0.1132, 0.5643], ["Y", 0.5483, 0.7519, 0.6355], ["O", 0.8797, 0.803, 0.637], ["O", 0.3106, 0.4886, 0.7054], ["Y", 0.212, 0.2122, 0.9245], ["O", 0.8081, 0.3527, 0.7577], ["O", 0.7454, 0.7874, 0.5155], ["O", 0.2128, 0.7978, 0.8869], ["Y", 0.8089, 0.5027, 0.6294], ["O", 0.2119, 0.2493, 0.6507], ["O", 0.1349, 0.1328, 0.4838], ["O", 0.1957, 0.7697, 0.5228], ["Y", 0.7732, 0.5401, 0.7549], ["O", 0.4901, 0.6981, 0.5708], ["Y", 0.8151, 0.4293, 0.5307], ["O", 0.9396, 0.7285, 0.835], ["Y", 0.982, 0.2015, 0.533], ["O", 0.5814, 0.5535, 0.7499], ["Y", 0.4643, 0.2228, 0.8665], ["O", 0.3313, 0.1198, 0.5882], ["O", 0.4199, 0.1086, 0.8182], ["O", 0.9087, 0.3292, 0.5731], ["O", 0.8823, 0.9024, 0.5642], ["O", 0.8791, 0.1644, 0.9235], ["O", 0.3868, 0.7911, 0.7138], ["O", 0.6055, 0.9564, 0.5305], ["O", 0.1753, 0.9928, 0.8259], ["O", 0.9944, 0.8076, 0.7069], ["O", 0.6882, 0.6414, 0.6134], ["O", 0.1129, 0.3566, 0.9031], ["O", 0.2028, 0.8986, 0.6409], ["Y", 0.491, 0.5266, 0.8165], ["Y", 0.7541, 0.7495, 0.8258], ["Y", 0.3034, 0.7014, 0.9348], ["O", 0.7423, 0.1227, 0.6488], ["O", 0.4714, 0.128, 0.5159], ["Y", 0.0459, 0.8752, 0.5347], ["Y", 0.7074, 0.1961, 0.9253], ["O", 0.9539, 0.928, 0.8918], ["Y", 0.2577, 0.0738, 0.7753], ["O", 0.5625, 0.5123, 0.8808], ["O", 0.3119, 0.2917, 0.877], ["O", 0.6969, 0.4886, 0.9535], ["Y", 0.0313, 0.3356, 0.6292], ["O", 0.1897, 0.2467, 0.7736], ["O", 0.7374, 0.6983, 0.8933], ["O", 0.5077, 0.4613, 0.5221], ["O", 0.9624, 0.5707, 0.7632], ["O", 0.4782, 0.6534, 0.9527], ["Y", 0.5437, 0.5245, 0.5858], ["O", 0.3928, 0.6663, 0.7851], ["Y", 0.7255, 0.2847, 0.8145], ["Y", 0.2897, 0.825, 0.5818], ["O", 0.5954, 0.8342, 0.9421], ["Y", 0.9684, 0.543, 0.8303], ["O", 0.4807, 0.0655, 0.6565], ["O", 0.0968, 0.5789, 0.4971], ["O", 0.9404, 0.9454, 0.781], ["O", 0.9575, 0.3703, 0.4961], ["O", 0.1534, 0.6405, 0.6836], ["O", 0.4334, 0.3621, 0.5979], ["O", 0.7546, 0.3181, 0.8775], ["Y", 0.2967, 0.0669, 0.5263], ["Y", 0.522, 0.4761, 0.9425], ["O", 0.6201, 0.7987, 0.6947], ["O", 0.5836, 0.6957, 0.8226], ["O", 0.4214, 0.8733, 0.6249], ["O", 0.8551, 0.3317, 0.6501], ["O", 0.9158, 0.3938, 0.9764], ["Y", 0.9982, 0.9972, 0.7119], ["O", 0.6941, 0.0303, 0.9569], ["Y", 0.5309, 0.2847, 0.5383], ["Y", 0.7686, 0.2471, 0.6986], ["Y", 0.5066, 0.0132, 0.5879], ["O", 0.3666, 0.0992, 0.9132], ["O", 0.6326, 0.9021, 0.7779], ["Y", 0.5076, 0.1779, 0.7604], ["O", 0.959, 0.0133, 0.5014], ["O", 0.0263, 0.3754, 0.8208], ["O", 0.7105, 0.9007, 0.8603], ["Y", 0.0593, 0.5085, 0.9305], ["O", 0.8045, 0.9506, 0.7023], ["O", 0.9038, 0.1472, 0.7322], ["Y", 0.544, 0.725, 0.8879], ["O", 0.6532, 0.9141, 0.6184], ["O", 0.0821, 0.1937, 0.971], ["Y", 0.4984, 0.4641, 0.701], ["O", 0.691, 0.416, 0.5829], ["O", 0.0632, 0.3696, 0.7068], ["O", 0.3764, 0.8636, 0.9676], ["O", 0.1778, 0.0224, 0.7188], ["O", 0.2065, 0.6751, 0.6042], ["Y", 0.783, 0.984, 0.5201], ["O", 0.548, 0.2829, 0.9448], ["O", 0.1092, 0.5957, 0.8719], ["O", 0.6623, 0.1245, 0.8042], ["O", 0.6039, 0.6454, 0.4834], ["O", 0.7065, 0.2892, 0.5137], ["O", 0.4029, 0.0455, 0.7385], ["O", 0.0836, 0.1342, 0.8864], ["O", 0.3074, 0.4885, 0.8188], ["O", 0.9203, 0.4752, 0.8907], ["Y", 0.9516, 0.2855, 0.8806], ["O", 0.1588, 0.7103, 0.7812], ["Y", 0.0381, 0.7678, 0.8884], ["O", 0.0989, 0.2088, 0.581], ["Y", 0.0704, 0.5801, 0.5683], ["Y", 0.5716, 0.9863, 0.8332], ["O", 0.2888, 0.2638, 0.5167], ["O", 0.1767, 0.4431, 0.5988], ["O", 0.0011, 0.0362, 0.6468], ["Y", 0.0027, 0.049, 0.9418], ["O", 0.1846, 0.9924, 0.943], ["O", 0.5815, 0.1869, 0.5904], ["Y", 0.6331, 0.9928, 0.6804], ["Y", 0.5398, 0.7534, 0.7557], ["Y", 0.2765, 0.9664, 0.8807], ["O", 0.6869, 0.0901, 0.4725], ["O", 0.3829, 0.6515, 0.8803], ["Y", 0.0004, 0.0315, 0.838], ["Y", 0.2575, 0.6579, 0.8345], ["O", 0.829, 0.5774, 0.6913], ["O", 0.9082, 0.1844, 0.8214], ["O", 0.8814, 0.898, 0.9765], ["Y", 0.2761, 0.6658, 0.735], ["O", 0.4612, 0.5742, 0.6465], ["Y", 0.4931, 0.24, 0.6464], ["Y", 0.8441, 0.9845, 0.622], ["O", 0.5447, 0.3283, 0.8111], ["O", 0.5907, 0.1037, 0.888], ["Y", 0.2682, 0.2962, 0.5817]]}, "definitions": "The barrier for holes is the channel's valence edge less the insulator's, and that for electrons is the insulator's conduction edge less the channel's. By our own rule, the glass's valence edge passes over one filled level for every 20 anions, which in oxides usually puts it 0.2 to 0.7 eV under the highest, and with nitrogen can put it further. Its conduction edge passes over up to as many empty levels that are spread over fewer than ten atoms.", "run_times": ["r²SCAN and HSE06 on the channel's crystal in our DFT code (8 atoms): 64 s on 16 vCPUs (AMD EPYC).", "melt, quench and vibrations of the glass with PET-MAD, 6 runs (100 atoms): 794 to 1,457 s each on 4 vCPUs (AMD EPYC, Intel Xeon).", "r²SCAN relaxation of the glass in our DFT code, 6 runs (100 atoms): 71 to 793 s each on 16 vCPUs (AMD EPYC, Intel Xeon).", "levels of the glass in our DFT code, once with HSE06 and twice with dielectric-dependent PBE0, 6 runs (100 atoms): 268 to 374 s each on 16 vCPUs (AMD EPYC, Intel Xeon).", "melt and quench of the insulator on the channel with PET-MAD, 10 runs (250 atoms): 678 to 2,025 s each on 16 vCPUs (AMD EPYC, Intel Xeon).", "r²SCAN relaxation of the stack in our DFT code, 10 runs (250 atoms): 273 to 934 s each on 16 vCPUs (AMD EPYC, Intel Xeon)."]}